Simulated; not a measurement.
{"formula": "Sc5Zn2Sn", "space_group": "I4/mcm", "property": "plasma frequency and Fermi velocity", "method": {"name": "r²SCAN", "program": "The DFT code and BoltzTraP2 26.3.1", "known_error": "In our tests on 28 metals, its plasma frequencies missed the measured ones by 13% in the median and were mostly too high, most of all in the magnets Fe and FeSn, at 1.7 and 2.6 times the measured."}, "notes": ["BoltzTraP2 interpolated the bands from 399 irreducible k-points. The sums over the Fermi surface are at 300 K, without spin–orbit coupling. The plasma frequency is Drude's, unscreened. All electrons are taken to have one mean free path λ, which isn't calculated. Correlations that make electrons heavier are left out."], "structure": {"cell": {"a": 7.51, "c": 12.099}, "sites": [["Sc", "4c", 0, 0, 0], ["Sc", "16l", 0.1566, 0.6566, 0.1456], ["Zn", "8h", 0.3662, 0.8662, 0], ["Sn", "4a", 0, 0, 0.25]], "relaxed_in": "r²SCAN", "starting_structure": "a calculated one from the Alexandria database"}, "values": {"plasma_frequency_eV": 1.76, "rms_fermi_velocity_1e5_m_per_s": 2.31, "resistivity_times_mean_free_path_1e-16_ohm_m2": 39.8, "lowest_plasma_frequency_eV": 1.46, "highest_plasma_frequency_eV": 2.24, "resistivity_times_mean_free_path_along_best_axis_1e-16_ohm_m2": 24.6, "resistivity_times_mean_free_path_along_worst_axis_1e-16_ohm_m2": 57.4}, "ground_state": {"method": "r²SCAN", "program": "dft", "energy_above_hull_meV_per_atom": 17, "magnetic_order": "none"}, "notes_on_the_results": {"notes": ["The plasma frequency is 1.46 eV in the ab plane and 2.24 along c, with a root mean square of 1.76. On their own k-mesh, these sums have 0.47 states per eV and atom at the Fermi level.", "The resistivity times λ is 57.4 × 10⁻¹⁶ Ω m² in the ab plane and 24.6 along c, with a harmonic mean of 39.8."]}, "run_times": {"this_property": ["r²SCAN single point with band energies, 7 runs (16 atoms, 128 k-points): from 10 s (bands at 30 k-points) to 60 s (bands at 320 k-points) on 16 vCPUs (AMD EPYC), summing to 4.0 min.", "BoltzTraP2, band interpolation and Boltzmann transport, 4 runs (16 atoms): from 4 s (11 bands, 30 irreducible k-points) to 5 s (12 bands, 399 irreducible k-points) on 4 vCPUs (AMD EPYC), summing to 18 s.", "Together these used 65 vCPU-minutes."]}}